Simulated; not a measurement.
{"formula": "MgP3O9", "space_group": "Cc", "property": "infrared spectrum", "method": {"name": "r²SCAN, from the harmonic vibrations at Γ and the Born charges, with those charges from Berry phases, and with the electronic permittivity in HSE06", "program": "dft", "known_error": "In our tests of r²SCAN on 200 measured infrared and Raman lines of 41 crystals, half of the frequencies were within 1.6% and nine in ten within 7%, soft ones worst, but no intensity was compared with a measurement; none of those tests was on a magnet."}, "notes": ["In our tests HSE06's electronic permittivity was 5% below the measured one in MnO, and 7 to 25% below PBEsol+U's in four oxides.", "By symmetry, the optical modes are 37A′ + 38A″, seen in both Raman and infrared spectra.", "Only a few kinds of bond are examined in naming a mode's motion, so it may also stretch others.", "The lines are at their harmonic, transverse frequencies. Stability away from Γ wasn't calculated. Intensities are areas, averaged over directions and for a mole of the formula as it's written. A relative one has the largest as 100. Brackets give the direction of the field that is absorbed. Only the main shares of the kinetic energy are given.", "The remaining notes are on the crystal's structure and ground state.", "r²SCAN can choose the wrong magnetic order, or give one to a crystal that really has none."], "caution": "The crystal's structure or ground state is in some doubt; see the notes after the results.", "structure": {"cell": {"a": 13.363, "b": 6.677, "c": 9.548, "beta": 129.13}, "sites": [["Mg", "4a", 0, 0.2237, 0], ["P", "4a", 0.138, 0.4147, 0.8259], ["P", "4a", 0.2653, 0.0817, 0.7783], ["P", "4a", 0.3607, 0.4034, 0.6723], ["O", "4a", 0.0462, 0.3297, 0.8459], ["O", "4a", 0.0825, 0.4941, 0.1444], ["O", "4a", 0.1456, 0.0146, 0.1213], ["O", "4a", 0.2257, 0.4183, 0.4703], ["O", "4a", 0.2426, 0.2501, 0.8723], ["O", "4a", 0.3408, 0.1855, 0.7232], ["O", "4a", 0.3558, 0.0696, 0.424], ["O", "4a", 0.3629, 0.4448, 0.2875], ["O", "4a", 0.4684, 0.3861, 0.6674]], "relaxed_in": "r²SCAN", "starting_structure": "a calculated one from the Alexandria database"}, "values": {"infrared_active_lines": 75, "strongest_line_cm-1": 943, "its_intensity_km_per_mol": 4413, "total_intensity_km_per_mol": 14731, "highest_polar_longitudinal_frequency_cm-1": 1333, "lines": [{"frequency_cm-1": 84, "symmetry": "A″ (∥ b)", "relative_intensity": 0, "raman_active": true, "kinetic_energy": "O 75%, P 22%"}, {"frequency_cm-1": 92, "symmetry": "A′ (⊥ b)", "relative_intensity": 0, "raman_active": true, "kinetic_energy": "O 79%, P 20%"}, {"frequency_cm-1": 101, "symmetry": "A″ (∥ b)", "relative_intensity": 0, "raman_active": true, "kinetic_energy": "O 74%, P 22%"}, {"frequency_cm-1": 107, "symmetry": "A′ (⊥ b)", "relative_intensity": 0, "raman_active": true, "kinetic_energy": "O 79%, P 20%"}, {"frequency_cm-1": 109, "symmetry": "A″ (∥ b)", "relative_intensity": 0, "raman_active": true, "kinetic_energy": "O 67%, P 27%"}, {"frequency_cm-1": 117, "symmetry": "A″ (∥ b)", "relative_intensity": 0, "raman_active": true, "kinetic_energy": "O 83%, P 17%"}, {"frequency_cm-1": 124, "symmetry": "A′ (⊥ b)", "relative_intensity": 0, "raman_active": true, "kinetic_energy": "O 75%, P 22%"}, {"frequency_cm-1": 133, "symmetry": "A′ (⊥ b)", "relative_intensity": 0, "raman_active": true, "kinetic_energy": "O 84%"}, {"frequency_cm-1": 146, "symmetry": "A″ (∥ b)", "relative_intensity": 0, "raman_active": true, "kinetic_energy": "O 91%"}, {"frequency_cm-1": 151, "symmetry": "A′ (⊥ b)", "relative_intensity": 0, "raman_active": true, "kinetic_energy": "O 85%"}, {"frequency_cm-1": 170, "symmetry": "A″ (∥ b)", "relative_intensity": 0, "raman_active": true, "kinetic_energy": "O 78%, P 21%"}, {"frequency_cm-1": 172, "symmetry": "A′ (⊥ b)", "relative_intensity": 2, "raman_active": true, "kinetic_energy": "O 87%"}, {"frequency_cm-1": 191, "symmetry": "A″ (∥ b)", "relative_intensity": 0, "raman_active": true, "kinetic_energy": "O 60%, Mg 20%, P 20%"}, {"frequency_cm-1": 204, "symmetry": "A′ (⊥ b)", "relative_intensity": 5, "raman_active": true, "kinetic_energy": "O 69%, Mg 18%"}, {"frequency_cm-1": 205, "symmetry": "A″ (∥ b)", "relative_intensity": 0, "raman_active": true, "kinetic_energy": "O 78%, P 22%"}, {"frequency_cm-1": 217, "symmetry": "A″ (∥ b)", "relative_intensity": 0, "raman_active": true, "kinetic_energy": "O 61%, Mg 26%"}, {"frequency_cm-1": 225, "symmetry": "A′ (⊥ b)", "relative_intensity": 3, "raman_active": true, "kinetic_energy": "O 68%, P 24%"}, {"frequency_cm-1": 251, "symmetry": "A″ (∥ b)", "relative_intensity": 0, "raman_active": true, "kinetic_energy": "O 80%"}, {"frequency_cm-1": 252, "symmetry": "A′ (⊥ b)", "relative_intensity": 0, "raman_active": true, "kinetic_energy": "O 56%, Mg 33%"}, {"frequency_cm-1": 265, "symmetry": "A″ (∥ b)", "relative_intensity": 0, "raman_active": true, "kinetic_energy": "O 67%, Mg 27%"}, {"frequency_cm-1": 271, "symmetry": "A′ (⊥ b)", "relative_intensity": 0, "raman_active": true, "kinetic_energy": "O 70%, Mg 23%"}, {"frequency_cm-1": 280, "symmetry": "A′ (⊥ b)", "relative_intensity": 3, "raman_active": true, "kinetic_energy": "O 78%"}, {"frequency_cm-1": 284, "symmetry": "A″ (∥ b)", "relative_intensity": 0, "raman_active": true, "kinetic_energy": "O 87%"}, {"frequency_cm-1": 298, "symmetry": "A′ (⊥ b)", "relative_intensity": 0, "raman_active": true, "kinetic_energy": "O 60%, Mg 28%"}, {"frequency_cm-1": 303, "symmetry": "A″ (∥ b)", "relative_intensity": 0, "raman_active": true, "kinetic_energy": "O 69%, Mg 26%"}, {"frequency_cm-1": 314, "symmetry": "A″ (∥ b)", "relative_intensity": 3, "raman_active": true, "kinetic_energy": "O 56%, Mg 36%"}, {"frequency_cm-1": 315, "symmetry": "A′ (⊥ b)", "relative_intensity": 13, "raman_active": true, "kinetic_energy": "O 52%, Mg 38%"}, {"frequency_cm-1": 339, "symmetry": "A′ (⊥ b)", "relative_intensity": 0, "raman_active": true, "kinetic_energy": "O 60%, Mg 27%"}, {"frequency_cm-1": 345, "symmetry": "A″ (∥ b)", "relative_intensity": 1, "raman_active": true, "kinetic_energy": "O 54%, Mg 38%"}, {"frequency_cm-1": 349, "symmetry": "A′ (⊥ b)", "relative_intensity": 16, "raman_active": true, "kinetic_energy": "O 73%, Mg 16%"}, {"frequency_cm-1": 352, "symmetry": "A″ (∥ b)", "relative_intensity": 0, "raman_active": true, "kinetic_energy": "O 56%, Mg 36%"}, {"frequency_cm-1": 360, "symmetry": "A′ (⊥ b)", "relative_intensity": 18, "raman_active": true, "kinetic_energy": "O 74%, P 18%"}, {"frequency_cm-1": 362, "symmetry": "A″ (∥ b)", "relative_intensity": 0, "raman_active": true, "kinetic_energy": "O 74%, Mg 20%"}, {"frequency_cm-1": 370, "symmetry": "A″ (∥ b)", "relative_intensity": 5, "raman_active": true, "kinetic_energy": "O 77%, P 18%"}, {"frequency_cm-1": 380, "symmetry": "A′ (⊥ b)", "relative_intensity": 0, "raman_active": true, "kinetic_energy": "O 64%, Mg 29%"}, {"frequency_cm-1": 394, "symmetry": "A′ (⊥ b)", "relative_intensity": 0, "raman_active": true, "kinetic_energy": "O 88%"}, {"frequency_cm-1": 410, "symmetry": "A″ (∥ b)", "relative_intensity": 0, "raman_active": true, "kinetic_energy": "O 74%, P 26%"}, {"frequency_cm-1": 413, "symmetry": "A′ (⊥ b)", "relative_intensity": 6, "raman_active": true, "kinetic_energy": "O 69%, P 30%"}, {"frequency_cm-1": 424, "symmetry": "A″ (∥ b)", "relative_intensity": 4, "raman_active": true, "kinetic_energy": "O 78%, P 19%"}, {"frequency_cm-1": 426, "symmetry": "A′ (⊥ b)", "relative_intensity": 13, "raman_active": true, "kinetic_energy": "O 85%"}, {"frequency_cm-1": 449, "symmetry": "A″ (∥ b)", "relative_intensity": 2, "raman_active": true, "kinetic_energy": "O 69%, P 27%"}, {"frequency_cm-1": 464, "symmetry": "A″ (∥ b)", "relative_intensity": 0, "raman_active": true, "kinetic_energy": "O 73%, P 26%"}, {"frequency_cm-1": 471, "symmetry": "A′ (⊥ b)", "relative_intensity": 2, "raman_active": true, "kinetic_energy": "O 74%, P 21%"}, {"frequency_cm-1": 488, "symmetry": "A″ (∥ b)", "relative_intensity": 0, "raman_active": true, "kinetic_energy": "O 69%, P 27%"}, {"frequency_cm-1": 493, "symmetry": "A′ (⊥ b)", "relative_intensity": 7, "raman_active": true, "kinetic_energy": "O 61%, P 36%"}, {"frequency_cm-1": 494, "symmetry": "A″ (∥ b)", "relative_intensity": 0, "raman_active": true, "kinetic_energy": "O 71%, P 26%"}, {"frequency_cm-1": 500, "symmetry": "A′ (⊥ b)", "relative_intensity": 0, "raman_active": true, "kinetic_energy": "O 70%, P 24%"}, {"frequency_cm-1": 523, "symmetry": "A″ (∥ b)", "relative_intensity": 0, "raman_active": true, "kinetic_energy": "O 63%, P 33%"}, {"frequency_cm-1": 532, "symmetry": "A′ (⊥ b)", "relative_intensity": 3, "raman_active": true, "kinetic_energy": "O 66%, P 33%"}, {"frequency_cm-1": 551, "symmetry": "A′ (⊥ b)", "relative_intensity": 7, "raman_active": true, "kinetic_energy": "O 73%, P 21%"}, {"frequency_cm-1": 570, "symmetry": "A″ (∥ b)", "relative_intensity": 0, "raman_active": true, "kinetic_energy": "O 74%, P 20%"}, {"frequency_cm-1": 627, "symmetry": "A′ (⊥ b)", "relative_intensity": 0, "raman_active": true, "kinetic_energy": "O 51%, P 49%"}, {"frequency_cm-1": 660, "symmetry": "A″ (∥ b)", "relative_intensity": 2, "raman_active": true, "kinetic_energy": "P 53%, O 46%"}, {"frequency_cm-1": 693, "symmetry": "A″ (∥ b)", "relative_intensity": 3, "raman_active": true, "kinetic_energy": "O 50%, P 49%"}, {"frequency_cm-1": 715, "symmetry": "A′ (⊥ b)", "relative_intensity": 4, "raman_active": true, "kinetic_energy": "P 68%, O 32%"}, {"frequency_cm-1": 750, "symmetry": "A′ (⊥ b)", "relative_intensity": 0, "raman_active": true, "kinetic_energy": "P 62%, O 37%"}, {"frequency_cm-1": 766, "symmetry": "A″ (∥ b)", "relative_intensity": 0, "raman_active": true, "kinetic_energy": "P 72%, O 28%", "motion": "stretches P–O"}, {"frequency_cm-1": 936, "symmetry": "A′ (⊥ b)", "relative_intensity": 34, "raman_active": true, "kinetic_energy": "O 85%, P 15%", "motion": "stretches P–O"}, {"frequency_cm-1": 942, "symmetry": "A″ (∥ b)", "relative_intensity": 13, "raman_active": true, "kinetic_energy": "O 81%, P 18%", "motion": "stretches P–O"}, {"frequency_cm-1": 943, "symmetry": "A′ (⊥ b)", "relative_intensity": 100, "raman_active": true, "kinetic_energy": "O 81%, P 19%", "motion": "stretches P–O"}, {"frequency_cm-1": 977, "symmetry": "A″ (∥ b)", "relative_intensity": 5, "raman_active": true, "kinetic_energy": "O 76%, P 24%", "motion": "stretches P–O"}, {"frequency_cm-1": 1018, "symmetry": "A′ (⊥ b)", "relative_intensity": 0, "raman_active": true, "kinetic_energy": "O 66%, P 34%", "motion": "stretches P–O"}, {"frequency_cm-1": 1022, "symmetry": "A″ (∥ b)", "relative_intensity": 0, "raman_active": true, "kinetic_energy": "O 79%, P 21%", "motion": "stretches P–O"}, {"frequency_cm-1": 1060, "symmetry": "A′ (⊥ b)", "relative_intensity": 2, "raman_active": true, "kinetic_energy": "O 86%", "motion": "stretches P–O"}, {"frequency_cm-1": 1068, "symmetry": "A″ (∥ b)", "relative_intensity": 1, "raman_active": true, "kinetic_energy": "O 72%, P 28%", "motion": "stretches P–O"}, {"frequency_cm-1": 1076, "symmetry": "A′ (⊥ b)", "relative_intensity": 4, "raman_active": true, "kinetic_energy": "O 82%, P 18%", "motion": "stretches P–O"}, {"frequency_cm-1": 1092, "symmetry": "A″ (∥ b)", "relative_intensity": 5, "raman_active": true, "kinetic_energy": "O 89%", "motion": "stretches P–O"}, {"frequency_cm-1": 1142, "symmetry": "A′ (⊥ b)", "relative_intensity": 4, "raman_active": true, "kinetic_energy": "O 80%, P 19%", "motion": "stretches P–O"}, {"frequency_cm-1": 1149, "symmetry": "A″ (∥ b)", "relative_intensity": 6, "raman_active": true, "kinetic_energy": "O 77%, P 23%", "motion": "stretches P–O"}, {"frequency_cm-1": 1196, "symmetry": "A′ (⊥ b)", "relative_intensity": 0, "raman_active": true, "kinetic_energy": "O 67%, P 33%", "motion": "stretches P–O"}, {"frequency_cm-1": 1199, "symmetry": "A″ (∥ b)", "relative_intensity": 3, "raman_active": true, "kinetic_energy": "O 68%, P 32%", "motion": "stretches P–O"}, {"frequency_cm-1": 1251, "symmetry": "A′ (⊥ b)", "relative_intensity": 7, "raman_active": true, "kinetic_energy": "O 65%, P 35%", "motion": "stretches P–O"}, {"frequency_cm-1": 1254, "symmetry": "A″ (∥ b)", "relative_intensity": 2, "raman_active": true, "kinetic_energy": "O 64%, P 36%", "motion": "stretches P–O"}, {"frequency_cm-1": 1288, "symmetry": "A′ (⊥ b)", "relative_intensity": 14, "raman_active": true, "kinetic_energy": "O 56%, P 44%", "motion": "stretches P–O"}, {"frequency_cm-1": 1308, "symmetry": "A″ (∥ b)", "relative_intensity": 4, "raman_active": true, "kinetic_energy": "O 56%, P 44%", "motion": "stretches P–O"}]}, "ground_state": {"method": "r²SCAN", "program": "dft", "energy_above_hull_meV_per_atom": 100, "magnetic_order": "ferromagnetic", "kind_of_order_is_decided_in_this_method": false}, "notes_on_the_results": {"notes": ["For one entry of the Born tensor of the site P1, r²SCAN gives 6.23 e and HSE06 gives 10.00 e. So large a difference is rare in our runs, and either calculation's Born charges may be far off, as may any figure that rests on them.", "The Born charges, as means over directions and each element's atoms, are 2.38 for Mg, 3.73 for P and −1.51 for O. A line's dipole needn't follow from the mean Born charges, since their principal values run from 1.80 to 2.85 for Mg, from −0.57 to 7.61 for P and from −4.74 to 0.41 for O.", "The remaining notes are on the crystal's structure and ground state.", "The magnetic order is undecided, since the lowest states are too close to rank with confidence.", "The gap depends on the order: in r²SCAN and on the same k-points, another state, with opposed spins and no net moment, has a gap that is 0.05 eV wider.", "Where a spin is spread over several atoms, as here, the gap in r²SCAN was typically about half of HSE06's in our tests."]}, "run_times": {"this_property": ["r²SCAN finite-difference Γ-point phonons with their ground state (26 atoms, 135 k-points, spin-polarised): 17 min on 16 vCPUs (AMD EPYC).", "r²SCAN single point with Berry-phase polarisation, 79 runs (26 atoms, 6×6×6 k-mesh, spin-polarised): 31 s to 5.3 min each on 16 vCPUs, summing to 2.0 h.", "HSE06 single point (26 atoms, 36 k-points, spin-polarised): 1.8 min on 16 vCPUs (Intel Xeon).", "HSE06 DFPT permittivity and Born charges with their ground state (26 atoms, 36 k-points, further k-points of its own for the field's response, spin-polarised): 9.1 min on 32 vCPUs (AMD EPYC).", "Together these used 43 vCPU-hours."]}}